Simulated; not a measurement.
{"material": "Ti₂AlC on Ga₂AsP(110)", "family": "semiconductors under one contact", "design": {"semiconductor": "Ga2AsP", "face": "(110)", "contact": "Ti2AlC"}, "name": "Ti₂AlC on Ga₂AsP(110)", "semiconductor": "Ga2AsP", "semiconductor_face": "(110)", "contact": "Ti2AlC", "contact_structure": "MAX phase", "contact_space_group": "P6_3/mmc", "spin": "none, so any magnetic order is left out", "terminating_element": null, "segregated_element": null, "method": "Periodic cells of alternating semiconductor and contact, each with two interfaces and its own orientation of the contact, which takes the strain. The learned potential PET-MAD chose each cell's endings and arrangement. Our DFT code then relaxed all but the semiconductor's middle in r²SCAN (PAW, 480 eV). A barrier joins r²SCAN's Fermi level to the bulk's HSE06 band edges through the electrostatic potential in that middle, with spin–orbit coupling in the valence edge. It and the interface energy are means of the cell's two interfaces. The interface energy is against the bulk semiconductor and the strained contact, whose strain energy is the learned potential's, at the chemical potentials given, which are in the middle of any range that is left free, and against the pure element for any added atoms. That with no reservoir has each cell at the potentials that favour it least, of those that the two crystals allow with the difference between the two mixed elements held as given. A relaxation has settled once its forces are under 0.12 eV/Å and the next step promises under 0.03 eV, or once they are under 0.35 eV/Å and two steps have gained under 0.03 eV.", "check_against_measurements": {"summary": "The calculated electron barriers were compared with 84 published values, for cleanly laid metals and a few silicides on 16 semiconductors, and their difference between two semiconductors under one contact was 0.42 eV off (root mean square), or 0.38 eV without two partly finished cases. Diamond, SiC, GaN and ZnO were then set aside, as their barriers had been 0.6 to 1.2 eV off in separate checks of changing the contact, and on the other eleven it was 0.30 eV off, against 0.58 eV for predicting none, with barriers that were 0.16 eV too low on average, and nearly 0.4 eV on ZnS, ZnTe and CdTe. The difference between two contacts on one III–V crystal was worse than predicting none, and so was that between two nitrides or other such compounds on Si or Ge. On Ge, counting a later comparison, six of the seven contacts that were calculated under 0.35 eV measure 0.49 to 0.60. The ordered alloys, InAs, GaSb, AlSb, AlP, BP, BAs, BeTe, CdSe, the polar faces of CdS, compound contacts on any of these but Si and Ge, hole barriers, interface energies and the effect of changing the face are unchecked.", "properties": {"electron barrier": {"bar": "missed, with an error in a change of 0.42 eV, against a bar of 0.40 and 1.50 for predicting no change, once two partly finished cases are counted", "least_change_taken_as_resolved": "0.45 eV"}}, "failed": {"a barrier's change between two contacts on one III–V crystal": "an error in a change of 0.22 eV, against a bar of 0.40 and 0.17 for predicting no change", "a barrier's change between two nitrides or other such compounds on Si or Ge": "an error in a change of 0.36 eV, against a bar of 0.40 and 0.26 for predicting no change"}}, "notes": ["arsenic's chemical potential is against its layers as r²SCAN relaxed them, which lie much further apart than in grey arsenic", "every interface is clean and at 0 K; the search lets the outer 3 to 4 Å of each crystal mix, which for a reactive metal can take up most or all of the contact, as that may be only 11 Å thick", "the search is short and can miss the lowest arrangement, and the barriers have no image lowering or band bending", "the k-mesh is shifted to leave out the zone's centre, so states at a band's very edge aren't sampled; a negative barrier means that the Fermi level lies in the band, and its size is rough", "VASP supplied the band edges' small steps from the k-mesh to the true extrema, and the spin–orbit shift", "the two mixed elements' chemical potentials differ as the energies of formation of GaAs and GaP do, or as nearly as the contact allows", "Ga₂AsP is an ordered crystal, which stands for the alloy with equal parts"], "caution": "Some of these results are doubtful; see the notes after them.", "electron_barrier_eV": 0.8, "hole_barrier_eV": 1.01, "hse06_band_gap_eV": 1.81, "interface_energy_J_per_m2": -0.26, "interface_energy_with_no_reservoir_J_per_m2": 1.02, "values_are": "means over the cells", "cells_without_a_result": 0, "barrier_standard_error_eV": 0.08, "barrier_standard_error_is": "from the 0.14 eV by which such a contact's cells usually scatter", "chemical_potentials_against_the_elements_eV": {"Ga": -0.44, "As": -0.44, "P": -0.59, "Ti": -0.55, "Al": -1.1, "C": -1.1}, "cells": [{"contact_face": "(0001)", "contact_strains_percent": [2.4, -4.0], "area_angstrom2": 87.4, "formula": "C33Al22As29Ga52P26Ti67", "electron_barrier_eV": 0.7, "hole_barrier_eV": 1.11, "interface_energy_J_per_m2": -0.21, "rough_electron_barriers_at_the_semiconductors_upper_and_lower_faces_from_the_field_in_its_middle_eV": [0.58, 0.82], "k_mesh": [4, 2, 1], "largest_force_eV_per_angstrom": 0.096, "relaxation_settled": true, "thickest_mixed_layer_angstrom": 0.6, "contact_atoms": 122, "contact_atoms_over_3.6_angstrom_from_the_semiconductors": 80, "structure_from_the_learned_potential": {"lattice_angstrom": [[7.861, 0.0, 0.0], [0.0, 11.122, 0.0], [0.642, 3.1, 44.354]], "species": ["Ti", "Ti", "Ti", "Ti", "Ti", "Ti", "Ti", "Ti", "Ti", "Ti", "Ti", "C", "C", "C", "C", "C", "C", "C", "C", "C", "C", "C", "Ti", "Ti", "Ti", "Ti", "Ti", "Ti", "Ti", "Ti", "Ti", "Ti", "Ti", "P", "P", "As", "As", "As", "Ga", "Ga", "Ga", "As", "Ga", "Ga", "P", "P", "P", "P", "Ga", "Ga", "Ga", "Ga", "As", "Ga", "Ga", "Ga", "As", "As", "As", "Ga", "P", "Ga", "P", "Ga", "P", "Ga", "P", "As", "Ga", "As", "Ga", "As", "Ga", "As", "Ga", "Ga", "P", "Ga", "P", "Ga", "P", "Ga", "P", "As", "Ga", "As", "Ga", "As", "Ga", "As", "Ga", "Ga", "P", "Ga", "P", "Ga", "P", "Ga", "P", "As", "Ga", "As", "Ga", "As", "Ga", "As", "Ga", "Ga", "P", "Ga", "P", "Ga", "P", "Ga", "P", "As", "As", "Ga", "As", "As", "Ga", "Ga", "Ga", "Ga", "Ga", "Ga", "Ga", "P", "P", "P", "P", "Ti", "Ga", "As", "Ga", "Ga", "Ga", "As", "As", "As", "As", "Ti", "Ti", "Ti", "Ti", "Ti", "Ti", "Ti", "Ti", "Ti", "Ti", "Ti", "C", "C", "C", "C", "C", "C", "C", "C", "C", "C", "C", "Ti", "Ti", "Ti", "Ti", "Ti", "Ti", "Ti", "Ti", "Ti", "Ti", "Ti", "Al", "Al", "Al", "Al", "Al", "Al", "Al", "Al", "Al", "Al", "Al", "Ti", "Ti", "Ti", "Ti", "Ti", "Ti", "Ti", "Ti", "Ti", "Ti", "Ti", "C", "C", "C", "C", "C", "C", "C", "C", "C", "C", "C", "Ti", "Ti", "Ti", "Ti", "Ti", "Ti", "Ti", "Ti", "Ti", "Ti", "Ti", "Al", "Al", "Al", "Al", "Al", "Al", "Al", "Al", "Al", "Al", "Al"], "cartesian_positions_angstrom": [[5.982, 4.075, -16.442], [3.132, 3.054, -16.428], [0.279, 2.049, -16.427], [3.813, 6.104, -16.415], [0.983, 5.088, -16.416], [5.276, 1.02, -16.416], [2.415, 11.145, -16.409], [1.674, 8.109, -16.405], [6.688, 7.127, -16.401], [7.389, 10.126, -16.389], [4.555, 9.125, -16.388], [5.503, 5.768, -15.284], [4.813, 2.719, -15.281], [1.963, 1.716, -15.277], [7.685, 3.745, -15.278], [1.206, 9.8, -15.259], [2.659, 4.742, -15.253], [0.494, 6.768, -15.246], [6.945, 0.693, -15.248], [4.101, 10.803, -15.243], [3.339, 7.785, -15.236], [6.216, 8.808, -15.205], [6.511, 2.419, -14.162], [0.751, 0.378, -14.124], [2.87, 9.482, -14.121], [7.168, 5.399, -14.122], [5.001, 7.412, -14.102], [4.344, 4.423, -14.094], [3.637, 1.386, -14.081], [1.542, 3.386, -14.077], [0.033, 8.447, -14.041], [2.149, 6.401, -14.033], [5.766, 10.51, -13.985], [3.858, 6.14, -12.315], [3.468, 3.021, -12.22], [6.124, 4.052, -12.071], [0.719, 4.84, -12.051], [0.035, 10.119, -12.032], [5.443, 1.549, -11.942], [1.38, 1.861, -11.924], [2.017, 8.075, -11.898], [4.133, 9.762, -11.899], [6.153, 8.069, -11.834], [4.042, 5.911, -9.949], [6.119, 7.042, -9.73], [1.818, 1.198, -9.734], [2.071, 7.21, -9.678], [5.786, 1.148, -9.69], [0.251, 5.751, -9.78], [3.813, 10.992, -9.738], [7.754, 10.986, -9.692], [5.864, 2.775, -7.955], [3.922, 4.222, -8.097], [1.98, 2.731, -7.917], [5.919, 8.263, -7.732], [1.961, 8.332, -7.659], [0.025, 4.154, -7.959], [3.934, 9.669, -7.74], [7.841, 9.682, -7.705], [7.861, 0.118, -5.856], [5.88, 6.874, -5.854], [7.851, 5.552, -5.921], [5.899, 1.461, -5.931], [3.962, 0.087, -5.869], [1.96, 6.873, -5.842], [3.923, 5.527, -5.967], [1.993, 1.424, -5.914], [7.861, 9.732, -3.931], [5.896, 8.293, -3.931], [7.861, 4.171, -3.931], [5.896, 2.732, -3.931], [3.93, 9.732, -3.931], [1.965, 8.293, -3.931], [3.93, 4.171, -3.931], [1.965, 2.732, -3.931], [7.861, 0.049, -1.965], [5.896, 6.951, -1.965], [7.861, 5.61, -1.965], [5.896, 1.39, -1.965], [3.93, 0.049, -1.965], [1.965, 6.951, -1.965], [3.93, 5.61, -1.965], [1.965, 1.39, -1.965], [7.861, 9.732, 0.0], [5.896, 8.293, 0.0], [7.861, 4.171, 0.0], [5.896, 2.732, 0.0], [3.93, 9.732, 0.0], [1.965, 8.293, 0.0], [3.93, 4.171, 0.0], [1.965, 2.732, 0.0], [7.861, 0.049, 1.965], [5.896, 6.951, 1.965], [7.861, 5.61, 1.965], [5.896, 1.39, 1.965], [3.93, 0.049, 1.965], [1.965, 6.951, 1.965], [3.93, 5.61, 1.965], [1.965, 1.39, 1.965], [7.861, 9.732, 3.931], [5.896, 8.293, 3.931], [7.861, 4.171, 3.931], [5.896, 2.732, 3.931], [3.93, 9.732, 3.931], [1.965, 8.293, 3.931], [3.93, 4.171, 3.931], [1.965, 2.732, 3.931], [7.862, -0.019, 5.919], [5.895, 7.004, 5.924], [7.842, 5.635, 5.882], [5.897, 1.307, 5.862], [3.906, 0.01, 5.914], [1.969, 6.956, 5.913], [3.956, 5.641, 5.869], [1.942, 1.348, 5.863], [3.978, 4.088, 7.749], [7.827, 4.172, 7.832], [1.961, 2.81, 7.69], [0.007, 9.708, 7.968], [3.884, 9.766, 7.973], [5.939, 2.68, 7.746], [5.837, 8.316, 7.922], [1.965, 8.261, 7.902], [3.88, 5.403, 9.73], [0.213, 11.369, 9.76], [3.873, 11.366, 9.825], [7.704, 5.564, 9.823], [1.926, 6.724, 9.74], [2.028, 1.696, 9.726], [5.71, 6.868, 9.807], [5.938, 1.47, 9.842], [6.276, 10.597, 11.684], [1.808, 2.765, 11.882], [7.652, 4.353, 11.967], [5.881, 2.464, 12.002], [2.178, 7.15, 12.005], [5.236, 7.638, 12.004], [3.965, 4.39, 12.044], [3.864, 10.765, 12.226], [7.709, 8.467, 12.242], [0.652, 0.3, 12.311], [3.78, 6.194, 14.086], [0.193, 2.136, 14.093], [5.899, 4.15, 14.099], [2.326, 11.233, 14.178], [0.918, 5.167, 14.171], [5.194, 1.039, 14.175], [4.485, 9.2, 14.176], [3.081, 3.146, 14.19], [7.357, 10.202, 14.242], [6.632, 7.204, 14.25], [1.565, 8.189, 14.267], [2.597, 4.82, 15.296], [7.586, 3.816, 15.302], [4.751, 2.793, 15.302], [5.438, 5.821, 15.3], [1.866, 1.802, 15.321], [3.299, 7.849, 15.335], [6.878, 0.789, 15.341], [0.445, 6.826, 15.366], [6.151, 8.858, 15.379], [4.015, 10.872, 15.39], [1.163, 9.886, 15.395], [4.272, 4.486, 16.461], [6.416, 2.476, 16.468], [1.402, 3.48, 16.472], [3.555, 1.462, 16.483], [7.112, 5.48, 16.481], [2.141, 6.488, 16.493], [0.693, 0.47, 16.504], [4.964, 7.494, 16.499], [2.842, 9.531, 16.513], [5.698, 10.551, 16.517], [7.83, 8.517, 16.548], [2.382, 11.248, 18.781], [7.385, 10.236, 18.789], [4.522, 9.199, 18.787], [3.092, 3.154, 18.768], [0.232, 2.152, 18.774], [5.238, 1.142, 18.776], [3.807, 6.163, 18.776], [0.944, 5.159, 18.773], [5.945, 4.153, 18.77], [1.67, 8.185, 18.79], [6.652, 7.165, 18.786], [0.693, 0.445, 21.065], [5.694, 10.554, 21.064], [2.836, 9.541, 21.065], [1.408, 3.476, 21.066], [6.41, 2.466, 21.066], [3.551, 1.455, 21.065], [2.122, 6.504, 21.068], [7.124, 5.494, 21.068], [4.266, 4.484, 21.068], [7.837, 8.528, 21.064], [4.979, 7.516, 21.069], [1.874, 1.788, 22.218], [6.875, 0.777, 22.216], [4.016, 10.888, 22.217], [2.589, 4.819, 22.22], [7.592, 3.808, 22.219], [4.732, 2.798, 22.219], [3.302, 7.853, 22.219], [0.444, 6.842, 22.219], [5.448, 5.83, 22.221], [1.158, 9.877, 22.216], [6.161, 8.865, 22.218], [2.338, 11.223, 23.375], [7.34, 10.213, 23.373], [4.482, 9.202, 23.375], [3.054, 3.131, 23.378], [0.194, 2.121, 23.375], [5.196, 1.111, 23.374], [3.769, 6.166, 23.378], [0.91, 5.154, 23.378], [5.913, 4.142, 23.377], [1.623, 8.19, 23.374], [6.627, 7.179, 23.378], [0.647, 0.432, 25.665], [5.654, 10.551, 25.665], [2.791, 9.537, 25.661], [1.365, 3.45, 25.665], [6.368, 2.442, 25.666], [3.514, 1.436, 25.667], [2.085, 6.505, 25.658], [7.086, 5.478, 25.657], [4.23, 4.468, 25.66], [7.803, 8.538, 25.661], [4.937, 7.517, 25.659]]}, "structure_relaxed_in_r2scan": {"lattice_angstrom": [[7.861, 0.0, 0.0], [0.0, 11.122, 0.0], [0.695, 3.068, 44.322]], "species": ["Ti", "Ti", "Ti", "Ti", "Ti", "Ti", "Ti", "Ti", "Ti", "Ti", "Ti", "C", "C", "C", "C", "C", "C", "C", "C", "C", "C", "C", "Ti", "Ti", "Ti", "Ti", "Ti", "Ti", "Ti", "Ti", "Ti", "Ti", "Ti", "P", "P", "As", "As", "As", "Ga", "Ga", "Ga", "As", "Ga", "Ga", "P", "P", "P", "P", "Ga", "Ga", "Ga", "Ga", "As", "Ga", "Ga", "Ga", "As", "As", "As", "Ga", "P", "Ga", "P", "Ga", "P", "Ga", "P", "As", "Ga", "As", "Ga", "As", "Ga", "As", "Ga", "Ga", "P", "Ga", "P", "Ga", "P", "Ga", "P", "As", "Ga", "As", "Ga", "As", "Ga", "As", "Ga", "Ga", "P", "Ga", "P", "Ga", "P", "Ga", "P", "As", "Ga", "As", "Ga", "As", "Ga", "As", "Ga", "Ga", "P", "Ga", "P", "Ga", "P", "Ga", "P", "As", "As", "Ga", "As", "As", "Ga", "Ga", "Ga", "Ga", "Ga", "Ga", "Ga", "P", "P", "P", "P", "Ti", "Ga", "As", "Ga", "Ga", "Ga", "As", "As", "As", "As", "Ti", "Ti", "Ti", "Ti", "Ti", "Ti", "Ti", "Ti", "Ti", "Ti", "Ti", "C", "C", "C", "C", "C", "C", "C", "C", "C", "C", "C", "Ti", "Ti", "Ti", "Ti", "Ti", "Ti", "Ti", "Ti", "Ti", "Ti", "Ti", "Al", "Al", "Al", "Al", "Al", "Al", "Al", "Al", "Al", "Al", "Al", "Ti", "Ti", "Ti", "Ti", "Ti", "Ti", "Ti", "Ti", "Ti", "Ti", "Ti", "C", "C", "C", "C", "C", "C", "C", "C", "C", "C", "C", "Ti", "Ti", "Ti", "Ti", "Ti", "Ti", "Ti", "Ti", "Ti", "Ti", "Ti", "Al", "Al", "Al", "Al", "Al", "Al", "Al", "Al", "Al", "Al", "Al"], "cartesian_positions_angstrom": [[5.955, 4.11, -16.449], [3.101, 3.086, -16.446], [0.253, 2.082, -16.44], [3.78, 6.123, -16.417], [0.941, 5.116, -16.417], [5.242, 1.038, -16.432], [2.381, 11.168, -16.413], [1.638, 8.13, -16.394], [6.654, 7.146, -16.408], [7.364, 10.149, -16.395], [4.529, 9.153, -16.384], [5.47, 5.79, -15.282], [4.782, 2.738, -15.302], [1.936, 1.746, -15.283], [7.644, 3.774, -15.271], [1.174, 9.817, -15.252], [2.624, 4.765, -15.257], [0.464, 6.792, -15.234], [6.918, 0.716, -15.256], [4.067, 10.822, -15.243], [3.31, 7.81, -15.229], [6.192, 8.827, -15.198], [6.478, 2.439, -14.182], [0.72, 0.407, -14.137], [2.838, 9.511, -14.124], [7.13, 5.434, -14.126], [4.974, 7.434, -14.108], [4.313, 4.435, -14.108], [3.603, 1.412, -14.118], [1.496, 3.409, -14.105], [-0.002, 8.46, -14.046], [2.124, 6.41, -14.051], [5.733, 10.54, -14.022], [3.844, 6.143, -12.314], [3.509, 2.976, -12.234], [6.161, 4.061, -12.069], [0.745, 4.924, -12.077], [-0.02, 10.15, -12.055], [5.525, 1.504, -11.977], [1.389, 1.898, -11.934], [2.011, 8.07, -11.919], [4.146, 9.796, -11.926], [6.143, 8.026, -11.847], [4.044, 5.918, -9.958], [6.117, 7.036, -9.718], [1.818, 1.201, -9.734], [2.066, 7.221, -9.687], [5.784, 1.164, -9.692], [0.245, 5.745, -9.794], [3.812, 11.001, -9.759], [7.747, 10.991, -9.713], [5.861, 2.777, -7.956], [3.916, 4.228, -8.088], [1.98, 2.722, -7.918], [5.917, 8.271, -7.736], [1.96, 8.338, -7.666], [0.027, 4.156, -7.955], [3.937, 9.68, -7.749], [7.842, 9.69, -7.711], [7.863, 0.123, -5.866], [5.881, 6.882, -5.851], [7.852, 5.558, -5.928], [5.901, 1.464, -5.924], [3.965, 0.091, -5.877], [1.959, 6.883, -5.84], [3.921, 5.539, -5.969], [1.996, 1.424, -5.906], [7.861, 9.732, -3.931], [5.896, 8.293, -3.931], [7.861, 4.171, -3.931], [5.896, 2.732, -3.931], [3.93, 9.732, -3.931], [1.965, 8.293, -3.931], [3.93, 4.171, -3.931], [1.965, 2.732, -3.931], [7.861, 0.049, -1.965], [5.896, 6.951, -1.965], [7.861, 5.61, -1.965], [5.896, 1.39, -1.965], [3.93, 0.049, -1.965], [1.965, 6.951, -1.965], [3.93, 5.61, -1.965], [1.965, 1.39, -1.965], [7.861, 9.732, 0.0], [5.896, 8.293, 0.0], [7.861, 4.171, 0.0], [5.896, 2.732, 0.0], [3.93, 9.732, 0.0], [1.965, 8.293, 0.0], [3.93, 4.171, 0.0], [1.965, 2.732, 0.0], [7.861, 0.049, 1.965], [5.896, 6.951, 1.965], [7.861, 5.61, 1.965], [5.896, 1.39, 1.965], [3.93, 0.049, 1.965], [1.965, 6.951, 1.965], [3.93, 5.61, 1.965], [1.965, 1.39, 1.965], [7.861, 9.732, 3.931], [5.896, 8.293, 3.931], [7.861, 4.171, 3.931], [5.896, 2.732, 3.931], [3.93, 9.732, 3.931], [1.965, 8.293, 3.931], [3.93, 4.171, 3.931], [1.965, 2.732, 3.931], [7.86, -0.016, 5.934], [5.897, 7.015, 5.917], [7.846, 5.649, 5.886], [5.898, 1.319, 5.857], [3.902, 0.025, 5.917], [1.967, 6.977, 5.918], [3.951, 5.66, 5.875], [1.936, 1.364, 5.867], [3.975, 4.109, 7.739], [7.814, 4.201, 7.83], [1.951, 2.831, 7.705], [0.002, 9.714, 7.989], [3.882, 9.78, 7.957], [5.928, 2.702, 7.741], [5.827, 8.319, 7.934], [1.967, 8.261, 7.944], [3.895, 5.39, 9.76], [0.184, 11.408, 9.766], [3.898, 11.364, 9.828], [7.689, 5.602, 9.834], [1.94, 6.711, 9.756], [2.038, 1.695, 9.726], [5.699, 6.908, 9.823], [5.949, 1.48, 9.794], [6.174, 10.336, 11.702], [1.794, 2.745, 11.899], [7.673, 4.428, 11.977], [5.973, 2.421, 11.971], [2.286, 7.129, 12.023], [5.19, 7.692, 12.027], [3.969, 4.418, 12.086], [3.82, 10.831, 12.239], [7.807, 8.382, 12.259], [0.508, 0.279, 12.287], [3.81, 6.191, 14.097], [0.219, 2.107, 14.107], [5.919, 4.104, 14.089], [2.317, 11.209, 14.185], [0.948, 5.143, 14.162], [5.211, 1.02, 14.173], [4.513, 9.197, 14.162], [3.082, 3.11, 14.179], [7.363, 10.157, 14.25], [6.655, 7.199, 14.225], [1.611, 8.167, 14.266], [2.621, 4.796, 15.284], [7.61, 3.792, 15.268], [4.756, 2.767, 15.291], [5.463, 5.795, 15.275], [1.876, 1.774, 15.332], [3.33, 7.835, 15.336], [6.888, 0.767, 15.341], [0.464, 6.808, 15.348], [6.167, 8.834, 15.387], [4.028, 10.856, 15.365], [1.174, 9.854, 15.392], [4.292, 4.465, 16.444], [6.432, 2.456, 16.455], [1.415, 3.459, 16.47], [3.564, 1.434, 16.48], [7.134, 5.448, 16.463], [2.162, 6.468, 16.481], [0.709, 0.437, 16.506], [4.99, 7.469, 16.488], [2.863, 9.518, 16.509], [5.706, 10.526, 16.518], [7.853, 8.49, 16.552], [2.446, 11.227, 18.769], [7.443, 10.208, 18.776], [4.589, 9.177, 18.771], [3.149, 3.138, 18.75], [0.29, 2.134, 18.759], [5.303, 1.126, 18.761], [3.867, 6.136, 18.758], [0.994, 5.146, 18.756], [6.008, 4.13, 18.752], [1.736, 8.165, 18.772], [6.712, 7.139, 18.77], [0.707, 0.425, 21.042], [5.708, 10.535, 21.042], [2.85, 9.523, 21.043], [1.422, 3.456, 21.046], [6.423, 2.447, 21.046], [3.566, 1.437, 21.044], [2.136, 6.485, 21.046], [7.137, 5.476, 21.047], [4.28, 4.468, 21.046], [7.851, 8.509, 21.039], [4.993, 7.498, 21.046], [1.888, 1.768, 22.2], [6.89, 0.758, 22.198], [4.031, 10.87, 22.198], [2.604, 4.8, 22.203], [7.606, 3.789, 22.202], [4.747, 2.779, 22.2], [3.318, 7.835, 22.2], [0.46, 6.823, 22.2], [5.462, 5.812, 22.204], [1.173, 9.858, 22.196], [6.175, 8.846, 22.197], [2.355, 11.203, 23.354], [7.358, 10.192, 23.35], [4.499, 9.183, 23.353], [3.07, 3.112, 23.355], [0.211, 2.1, 23.354], [5.214, 1.09, 23.353], [3.785, 6.148, 23.357], [0.927, 5.134, 23.357], [5.929, 4.122, 23.357], [1.641, 8.171, 23.351], [6.645, 7.161, 23.354], [0.623, 0.413, 25.64], [5.629, 10.525, 25.641], [2.761, 9.52, 25.636], [1.331, 3.425, 25.639], [6.341, 2.416, 25.639], [3.492, 1.413, 25.646], [2.057, 6.491, 25.631], [7.052, 5.465, 25.631], [4.196, 4.447, 25.633], [7.78, 8.522, 25.632], [4.918, 7.509, 25.63]]}}, {"contact_face": "(0001)", "contact_strains_percent": [5.1, 2.9], "area_angstrom2": 87.4, "formula": "C30Al20As29Ga52P25Ti60", "electron_barrier_eV": 0.84, "hole_barrier_eV": 0.97, "interface_energy_J_per_m2": -0.3, "k_mesh": [6, 2, 1], "largest_force_eV_per_angstrom": 0.07, "relaxation_settled": true, "thickest_mixed_layer_angstrom": 0.0, "contact_atoms": 110, "contact_atoms_over_3.6_angstrom_from_the_semiconductors": 76, "structure_from_the_learned_potential": {"lattice_angstrom": [[0.0, 5.561, 0.0], [-15.722, 0.0, 0.0], [-4.596, 1.674, 43.732]], "species": ["Ti", "Ti", "Ti", "Ti", "Ti", "Ti", "Ti", "Ti", "Ti", "Ti", "C", "C", "C", "C", "C", "C", "C", "C", "C", "C", "Ti", "Ti", "Ti", "Ti", "Ti", "Ti", "Ti", "Ti", "Ti", "Ti", "P", "As", "As", "Ga", "As", "As", "Ga", "Ga", "Ga", "P", "Ga", "Ga", "P", "P", "P", "Ga", "Ga", "Ga", "Ga", "Ga", "Ga", "As", "As", "As", "As", "Ga", "P", "Ga", "P", "Ga", "P", "Ga", "P", "As", "Ga", "As", "Ga", "As", "Ga", "As", "Ga", "Ga", "P", "Ga", "P", "Ga", "P", "Ga", "P", "As", "Ga", "As", "Ga", "As", "Ga", "As", "Ga", "Ga", "P", "Ga", "P", "Ga", "P", "Ga", "P", "As", "Ga", "As", "Ga", "As", "Ga", "As", "Ga", "Ga", "P", "Ga", "P", "Ga", "P", "Ga", "P", "As", "As", "As", "As", "Ga", "Ga", "Ga", "Ga", "Ga", "P", "P", "Ga", "P", "Ga", "Ga", "P", "Ga", "Ga", "Ga", "As", "As", "Ga", "As", "As", "As", "Ti", "Ti", "Ti", "Ti", "Ti", "Ti", "Ti", "Ti", "Ti", "Ti", "C", "C", "C", "C", "C", "C", "C", "C", "C", "C", "Ti", "Ti", "Ti", "Ti", "Ti", "Ti", "Ti", "Ti", "Ti", "Ti", "Al", "Al", "Al", "Al", "Al", "Al", "Al", "Al", "Al", "Al", "Ti", "Ti", "Ti", "Ti", "Ti", "Ti", "Ti", "Ti", "Ti", "Ti", "C", "C", "C", "C", "C", "C", "C", "C", "C", "C", "Ti", "Ti", "Ti", "Ti", "Ti", "Ti", "Ti", "Ti", "Ti", "Ti", "Al", "Al", "Al", "Al", "Al", "Al", "Al", "Al", "Al", "Al"], "cartesian_positions_angstrom": [[-1.897, 4.714, -16.453], [-0.285, 1.905, -16.415], [-3.493, 1.896, -16.38], [-14.425, 4.725, -16.35], [-5.057, 4.718, -16.285], [-12.864, 1.919, -16.265], [-6.618, 1.919, -16.214], [-11.312, 4.715, -16.186], [-8.178, 4.711, -16.165], [-9.746, 1.923, -16.161], [-0.312, 3.793, -15.342], [-1.883, 0.967, -15.34], [-3.442, 3.788, -15.285], [-14.485, 0.997, -15.2], [-12.924, 3.797, -15.13], [-5.001, 0.986, -15.138], [-6.567, 3.79, -15.08], [-9.754, 3.792, -15.026], [-11.34, 0.988, -15.039], [-8.167, 0.985, -15.018], [-1.87, 2.863, -14.315], [-14.543, 2.88, -14.166], [-0.38, 5.586, -14.167], [-4.911, 2.87, -14.084], [-3.354, 5.606, -14.079], [-11.393, 2.862, -13.977], [-8.132, 2.861, -13.953], [-12.986, 5.655, -13.965], [-6.527, 5.642, -13.918], [-9.76, 5.624, -13.874], [-1.709, 4.319, -12.296], [-4.75, 4.564, -12.088], [-14.929, 4.517, -12.069], [-2.288, 1.82, -12.063], [-8.076, 4.517, -11.926], [-11.571, 4.516, -11.934], [-13.262, 2.366, -11.891], [-6.314, 2.402, -11.87], [-9.797, 2.423, -11.836], [-1.978, 1.182, -9.859], [-15.544, 5.609, -9.886], [-4.077, 5.533, -9.883], [-5.972, 1.438, -9.748], [-13.623, 1.455, -9.752], [-9.804, 1.464, -9.699], [-7.898, 5.635, -9.734], [-11.706, 5.633, -9.736], [-1.969, 2.687, -7.979], [-5.92, 2.734, -7.792], [-13.723, 2.762, -7.802], [-9.817, 2.772, -7.752], [0.011, 4.136, -7.949], [-3.948, 4.118, -7.918], [-7.861, 4.177, -7.817], [-11.77, 4.183, -7.815], [-11.798, 0.068, -5.862], [-13.773, 1.377, -5.887], [-7.85, 0.06, -5.863], [-9.822, 1.38, -5.857], [-3.902, 0.022, -5.925], [-5.878, 1.367, -5.875], [-0.022, 0.016, -5.933], [-1.96, 1.399, -5.947], [-11.791, 4.171, -3.931], [-13.756, 2.732, -3.931], [-7.861, 4.171, -3.931], [-9.826, 2.732, -3.931], [-3.93, 4.171, -3.931], [-5.896, 2.732, -3.931], [0.0, 4.171, -3.931], [-1.965, 2.732, -3.931], [-11.791, 0.049, -1.965], [-13.756, 1.39, -1.965], [-7.861, 0.049, -1.965], [-9.826, 1.39, -1.965], [-3.93, 0.049, -1.965], [-5.896, 1.39, -1.965], [0.0, 0.049, -1.965], [-1.965, 1.39, -1.965], [-11.791, 4.171, 0.0], [-13.756, 2.732, 0.0], [-7.861, 4.171, 0.0], [-9.826, 2.732, 0.0], [-3.93, 4.171, 0.0], [-5.896, 2.732, 0.0], [0.0, 4.171, 0.0], [-1.965, 2.732, 0.0], [-11.791, 0.049, 1.965], [-13.756, 1.39, 1.965], [-7.861, 0.049, 1.965], [-9.826, 1.39, 1.965], [-3.93, 0.049, 1.965], [-5.896, 1.39, 1.965], [0.0, 0.049, 1.965], [-1.965, 1.39, 1.965], [-11.791, 4.171, 3.931], [-13.756, 2.732, 3.931], [-7.861, 4.171, 3.931], [-9.826, 2.732, 3.931], [-3.93, 4.171, 3.931], [-5.896, 2.732, 3.931], [0.0, 4.171, 3.931], [-1.965, 2.732, 3.931], [-11.778, 0.03, 5.912], [-13.752, 1.364, 5.868], [-7.874, 0.02, 5.932], [-9.825, 1.389, 5.911], [-3.94, 0.045, 5.89], [-5.908, 1.377, 5.889], [-0.001, 0.043, 5.884], [-1.97, 1.369, 5.858], [-0.009, 4.146, 7.84], [-3.916, 4.163, 7.86], [-11.813, 4.139, 7.898], [-7.861, 4.139, 7.942], [-1.965, 2.736, 7.77], [-13.78, 2.731, 7.782], [-5.871, 2.752, 7.812], [-9.844, 2.724, 7.883], [-0.023, 5.548, 9.809], [-1.946, 1.356, 9.69], [-13.821, 1.374, 9.712], [-3.881, 5.574, 9.832], [-5.816, 1.41, 9.744], [-11.886, 5.576, 9.852], [-7.794, 5.633, 9.87], [-9.867, 1.342, 9.799], [-1.891, 2.276, 11.794], [-13.937, 2.255, 11.841], [-5.711, 2.226, 11.921], [-0.111, 4.298, 11.955], [-3.606, 4.352, 11.99], [-10.02, 2.138, 11.992], [-12.425, 4.515, 12.065], [-6.846, 4.66, 12.076], [-9.475, 4.653, 12.106], [-0.178, 0.819, 13.925], [-1.786, 3.665, 13.942], [-3.368, 0.81, 13.96], [-14.273, 3.66, 13.969], [-12.72, 0.802, 14.012], [-4.983, 3.63, 14.041], [-11.126, 3.593, 14.082], [-8.079, 3.562, 14.098], [-6.509, 0.791, 14.104], [-9.611, 0.753, 14.16], [-0.182, 2.693, 15.036], [-1.767, 5.492, 15.04], [-14.328, 5.486, 15.072], [-3.353, 2.685, 15.074], [-12.748, 2.675, 15.132], [-4.917, 5.467, 15.138], [-11.191, 5.44, 15.201], [-6.493, 2.662, 15.214], [-8.05, 5.418, 15.244], [-9.618, 2.65, 15.261], [-1.755, 1.77, 16.176], [-0.193, 4.544, 16.18], [-14.356, 1.764, 16.204], [-3.32, 4.538, 16.219], [-12.786, 4.527, 16.267], [-4.879, 1.75, 16.267], [-11.222, 1.736, 16.318], [-6.464, 4.513, 16.327], [-8.043, 1.726, 16.35], [-9.63, 4.501, 16.366], [-0.196, 0.823, 18.46], [-14.371, 3.599, 18.477], [-3.293, 0.817, 18.474], [-1.743, 3.607, 18.46], [-6.438, 0.808, 18.526], [-4.857, 3.598, 18.501], [-9.646, 0.808, 18.541], [-8.035, 3.588, 18.541], [-12.819, 0.808, 18.501], [-11.246, 3.59, 18.526], [-0.182, 4.529, 20.733], [-14.342, 1.746, 20.738], [-3.316, 4.53, 20.726], [-1.747, 1.751, 20.727], [-6.469, 4.525, 20.735], [-4.892, 1.746, 20.73], [-9.633, 4.521, 20.736], [-8.05, 1.74, 20.737], [-12.78, 4.524, 20.742], [-11.211, 1.742, 20.74], [-1.746, 5.455, 21.848], [-0.182, 2.673, 21.856], [-4.893, 5.455, 21.85], [-3.317, 2.675, 21.844], [-8.054, 5.449, 21.855], [-6.472, 2.669, 21.853], [-11.209, 5.447, 21.862], [-9.634, 2.667, 21.855], [-14.341, 5.452, 21.864], [-12.777, 2.669, 21.866], [-0.182, 0.818, 22.979], [-14.341, 3.597, 22.988], [-3.312, 0.819, 22.966], [-1.745, 3.6, 22.972], [-6.475, 0.817, 22.976], [-4.89, 3.6, 22.966], [-9.639, 0.812, 22.974], [-8.061, 3.596, 22.97], [-12.776, 0.814, 22.988], [-11.208, 3.594, 22.983], [-0.158, 4.538, 25.257], [-14.334, 1.755, 25.279], [-3.261, 4.535, 25.184], [-1.698, 1.767, 25.225], [-6.495, 4.503, 25.148], [-4.849, 1.753, 25.153], [-9.693, 4.537, 25.212], [-8.13, 1.754, 25.171], [-12.789, 4.53, 25.273], [-11.244, 1.76, 25.252]]}, "structure_relaxed_in_r2scan": {"lattice_angstrom": [[0.0, 5.561, 0.0], [-15.722, 0.0, 0.0], [-4.58, 1.662, 43.724]], "species": ["Ti", "Ti", "Ti", "Ti", "Ti", "Ti", "Ti", "Ti", "Ti", "Ti", "C", "C", "C", "C", "C", "C", "C", "C", "C", "C", "Ti", "Ti", "Ti", "Ti", "Ti", "Ti", "Ti", "Ti", "Ti", "Ti", "P", "As", "As", "Ga", "As", "As", "Ga", "Ga", "Ga", "P", "Ga", "Ga", "P", "P", "P", "Ga", "Ga", "Ga", "Ga", "Ga", "Ga", "As", "As", "As", "As", "Ga", "P", "Ga", "P", "Ga", "P", "Ga", "P", "As", "Ga", "As", "Ga", "As", "Ga", "As", "Ga", "Ga", "P", "Ga", "P", "Ga", "P", "Ga", "P", "As", "Ga", "As", "Ga", "As", "Ga", "As", "Ga", "Ga", "P", "Ga", "P", "Ga", "P", "Ga", "P", "As", "Ga", "As", "Ga", "As", "Ga", "As", "Ga", "Ga", "P", "Ga", "P", "Ga", "P", "Ga", "P", "As", "As", "As", "As", "Ga", "Ga", "Ga", "Ga", "Ga", "P", "P", "Ga", "P", "Ga", "Ga", "P", "Ga", "Ga", "Ga", "As", "As", "Ga", "As", "As", "As", "Ti", "Ti", "Ti", "Ti", "Ti", "Ti", "Ti", "Ti", "Ti", "Ti", "C", "C", "C", "C", "C", "C", "C", "C", "C", "C", "Ti", "Ti", "Ti", "Ti", "Ti", "Ti", "Ti", "Ti", "Ti", "Ti", "Al", "Al", "Al", "Al", "Al", "Al", "Al", "Al", "Al", "Al", "Ti", "Ti", "Ti", "Ti", "Ti", "Ti", "Ti", "Ti", "Ti", "Ti", "C", "C", "C", "C", "C", "C", "C", "C", "C", "C", "Ti", "Ti", "Ti", "Ti", "Ti", "Ti", "Ti", "Ti", "Ti", "Ti", "Al", "Al", "Al", "Al", "Al", "Al", "Al", "Al", "Al", "Al"], "cartesian_positions_angstrom": [[-1.925, 4.724, -16.45], [-0.32, 1.91, -16.399], [-3.527, 1.901, -16.371], [-14.456, 4.731, -16.319], [-5.105, 4.729, -16.288], [-12.908, 1.925, -16.23], [-6.652, 1.916, -16.204], [-11.344, 4.72, -16.166], [-8.218, 4.72, -16.154], [-9.785, 1.918, -16.136], [-0.359, 3.812, -15.316], [-1.92, 0.99, -15.337], [-3.476, 3.806, -15.289], [-14.521, 1.006, -15.177], [-12.969, 3.795, -15.103], [-5.039, 0.995, -15.139], [-6.6, 3.788, -15.076], [-9.788, 3.789, -15.01], [-11.376, 0.989, -15.021], [-8.198, 0.988, -15.011], [-1.909, 2.896, -14.278], [-14.624, 2.864, -14.136], [-0.426, 5.648, -14.16], [-4.94, 2.867, -14.105], [-3.398, 5.624, -14.112], [-11.432, 2.85, -13.971], [-8.157, 2.849, -13.956], [-13.019, 5.65, -13.963], [-6.559, 5.637, -13.93], [-9.79, 5.621, -13.87], [-1.789, 4.412, -12.276], [-4.734, 4.62, -12.109], [-14.962, 4.601, -12.074], [-1.934, 1.655, -12.125], [-8.069, 4.498, -11.929], [-11.608, 4.513, -11.94], [-13.347, 2.401, -11.87], [-6.277, 2.451, -11.858], [-9.82, 2.488, -11.823], [-1.947, 1.19, -9.851], [-15.56, 5.592, -9.856], [-4.05, 5.565, -9.912], [-5.969, 1.441, -9.752], [-13.637, 1.446, -9.739], [-9.81, 1.46, -9.709], [-7.896, 5.636, -9.759], [-11.717, 5.632, -9.754], [-1.957, 2.692, -7.979], [-5.913, 2.742, -7.8], [-13.709, 2.752, -7.789], [-9.81, 2.768, -7.763], [0.03, 4.128, -7.91], [-3.937, 4.134, -7.928], [-7.858, 4.186, -7.819], [-11.762, 4.186, -7.814], [-11.785, 0.068, -5.869], [-13.759, 1.374, -5.874], [-7.848, 0.065, -5.871], [-9.816, 1.387, -5.856], [-3.902, 0.026, -5.935], [-5.876, 1.376, -5.875], [-0.015, 0.03, -5.928], [-1.959, 1.404, -5.94], [-11.791, 4.171, -3.931], [-13.756, 2.732, -3.931], [-7.861, 4.171, -3.931], [-9.826, 2.732, -3.931], [-3.93, 4.171, -3.931], [-5.896, 2.732, -3.931], [0.0, 4.171, -3.931], [-1.965, 2.732, -3.931], [-11.791, 0.049, -1.965], [-13.756, 1.39, -1.965], [-7.861, 0.049, -1.965], [-9.826, 1.39, -1.965], [-3.93, 0.049, -1.965], [-5.896, 1.39, -1.965], [0.0, 0.049, -1.965], [-1.965, 1.39, -1.965], [-11.791, 4.171, 0.0], [-13.756, 2.732, 0.0], [-7.861, 4.171, 0.0], [-9.826, 2.732, 0.0], [-3.93, 4.171, 0.0], [-5.896, 2.732, 0.0], [0.0, 4.171, 0.0], [-1.965, 2.732, 0.0], [-11.791, 0.049, 1.965], [-13.756, 1.39, 1.965], [-7.861, 0.049, 1.965], [-9.826, 1.39, 1.965], [-3.93, 0.049, 1.965], [-5.896, 1.39, 1.965], [0.0, 0.049, 1.965], [-1.965, 1.39, 1.965], [-11.791, 4.171, 3.931], [-13.756, 2.732, 3.931], [-7.861, 4.171, 3.931], [-9.826, 2.732, 3.931], [-3.93, 4.171, 3.931], [-5.896, 2.732, 3.931], [0.0, 4.171, 3.931], [-1.965, 2.732, 3.931], [-11.763, 0.037, 5.919], [-13.735, 1.376, 5.871], [-7.854, 0.036, 5.922], [-9.809, 1.396, 5.909], [-3.914, 0.052, 5.892], [-5.882, 1.379, 5.878], [0.017, 0.052, 5.889], [-1.949, 1.382, 5.86], [0.019, 4.165, 7.845], [-3.888, 4.172, 7.855], [-11.776, 4.15, 7.9], [-7.823, 4.142, 7.903], [-1.936, 2.738, 7.786], [-13.75, 2.741, 7.795], [-5.838, 2.748, 7.804], [-9.805, 2.722, 7.894], [0.018, 5.556, 9.841], [-1.92, 1.351, 9.69], [-13.774, 1.39, 9.717], [-3.861, 5.568, 9.853], [-5.796, 1.412, 9.732], [-11.83, 5.596, 9.868], [-7.748, 5.62, 9.841], [-9.794, 1.338, 9.806], [-1.9, 2.346, 11.77], [-13.862, 2.348, 11.831], [-5.775, 2.333, 11.882], [-0.104, 4.283, 11.959], [-3.613, 4.355, 11.998], [-9.773, 2.115, 12.021], [-12.433, 4.623, 12.093], [-6.945, 4.701, 12.078], [-9.619, 4.63, 12.113], [-0.209, 0.821, 13.954], [-1.814, 3.664, 13.961], [-3.395, 0.81, 13.966], [-14.299, 3.656, 14.008], [-12.755, 0.817, 14.05], [-5.026, 3.628, 14.036], [-11.164, 3.569, 14.098], [-8.135, 3.547, 14.11], [-6.564, 0.81, 14.089], [-9.652, 0.755, 14.184], [-0.214, 2.697, 15.044], [-1.798, 5.502, 15.036], [-14.362, 5.493, 15.084], [-3.386, 2.693, 15.062], [-12.785, 2.684, 15.155], [-4.955, 5.474, 15.112], [-11.226, 5.431, 15.218], [-6.528, 2.673, 15.195], [-8.089, 5.417, 15.24], [-9.656, 2.658, 15.266], [-1.794, 1.779, 16.174], [-0.229, 4.554, 16.194], [-14.392, 1.77, 16.217], [-3.356, 4.551, 16.209], [-12.824, 4.538, 16.284], [-4.913, 1.759, 16.242], [-11.257, 1.743, 16.331], [-6.496, 4.526, 16.312], [-8.066, 1.734, 16.351], [-9.658, 4.507, 16.384], [-0.228, 0.819, 18.462], [-14.394, 3.573, 18.483], [-3.33, 0.822, 18.465], [-1.779, 3.582, 18.456], [-6.473, 0.804, 18.516], [-4.9, 3.578, 18.489], [-9.664, 0.809, 18.543], [-8.055, 3.574, 18.539], [-12.841, 0.805, 18.509], [-11.27, 3.571, 18.533], [-0.209, 4.532, 20.737], [-14.369, 1.748, 20.75], [-3.347, 4.534, 20.726], [-1.775, 1.753, 20.731], [-6.498, 4.529, 20.739], [-4.922, 1.751, 20.734], [-9.66, 4.524, 20.745], [-8.077, 1.745, 20.745], [-12.806, 4.526, 20.754], [-11.238, 1.744, 20.754], [-1.774, 5.457, 21.848], [-0.21, 2.676, 21.861], [-4.92, 5.458, 21.848], [-3.344, 2.678, 21.843], [-8.079, 5.451, 21.856], [-6.498, 2.673, 21.854], [-11.235, 5.447, 21.867], [-9.66, 2.668, 21.86], [-14.369, 5.452, 21.871], [-12.805, 2.67, 21.875], [-0.212, 0.818, 22.983], [-14.369, 3.596, 22.994], [-3.34, 0.82, 22.96], [-1.776, 3.601, 22.969], [-6.499, 0.816, 22.971], [-4.916, 3.6, 22.96], [-9.662, 0.811, 22.974], [-8.083, 3.595, 22.967], [-12.802, 0.813, 22.995], [-11.232, 3.593, 22.986], [-0.194, 4.551, 25.267], [-14.363, 1.767, 25.281], [-3.298, 4.548, 25.192], [-1.74, 1.782, 25.229], [-6.508, 4.504, 25.15], [-4.868, 1.761, 25.154], [-9.703, 4.544, 25.211], [-8.142, 1.759, 25.166], [-12.806, 4.543, 25.279], [-11.258, 1.773, 25.246]]}}, {"contact_face": "(0001)", "contact_strains_percent": [5.1, -3.5], "area_angstrom2": 65.6, "formula": "C32Al24As21Ga39P19Ti66", "electron_barrier_eV": 0.85, "hole_barrier_eV": 0.96, "interface_energy_J_per_m2": -0.27, "rough_electron_barriers_at_the_semiconductors_upper_and_lower_faces_from_the_field_in_its_middle_eV": [0.94, 0.76], "k_mesh": [6, 2, 1], "largest_force_eV_per_angstrom": 0.034, "relaxation_settled": true, "thickest_mixed_layer_angstrom": 0.7, "contact_atoms": 122, "contact_atoms_over_3.6_angstrom_from_the_semiconductors": 94, "structure_from_the_learned_potential": {"lattice_angstrom": [[0.0, 5.561, 0.0], [-11.791, 0.0, 0.0], [5.635, 2.534, 51.023]], "species": ["Ti", "Ti", "Ti", "Ti", "Ti", "Ti", "Ti", "Ti", "C", "C", "C", "C", "C", "C", "C", "C", "Ti", "Ti", "Ti", "Ti", "Ti", "Ti", "Ti", "Ti", "P", "Ga", "As", "As", "As", "Ga", "Ga", "P", "Ga", "Ga", "P", "P", "Ga", "Ga", "Ga", "Ga", "As", "As", "As", "Ga", "P", "Ga", "P", "Ga", "P", "As", "Ga", "As", "Ga", "As", "Ga", "Ga", "P", "Ga", "P", "Ga", "P", "As", "Ga", "As", "Ga", "As", "Ga", "Ga", "P", "Ga", "P", "Ga", "P", "As", "Ga", "As", "Ga", "As", "Ga", "Ga", "P", "Ga", "P", "Ga", "P", "As", "As", "As", "Ga", "Ga", "Ga", "Ga", "Ga", "P", "Ga", "P", "P", "Ti", "Ti", "Ga", "Ga", "As", "Ga", "As", "As", "Ti", "Ti", "Ti", "Ti", "Ti", "Ti", "Ti", "Ti", "C", "C", "C", "C", "C", "C", "C", "C", "Ti", "Ti", "Ti", "Ti", "Ti", "Ti", "Ti", "Ti", "Al", "Al", "Al", "Al", "Al", "Al", "Al", "Al", "Ti", "Ti", "Ti", "Ti", "Ti", "Ti", "Ti", "Ti", "C", "C", "C", "C", "C", "C", "C", "C", "Ti", "Ti", "Ti", "Ti", "Ti", "Ti", "Ti", "Ti", "Al", "Al", "Al", "Al", "Al", "Al", "Al", "Al", "Ti", "Ti", "Ti", "Ti", "Ti", "Ti", "Ti", "Ti", "C", "C", "C", "C", "C", "C", "C", "C", "Ti", "Ti", "Ti", "Ti", "Ti", "Ti", "Ti", "Ti", "Al", "Al", "Al", "Al", "Al", "Al", "Al", "Al"], "cartesian_positions_angstrom": [[-5.884, 4.774, -16.487], [-4.376, 1.967, -16.443], [-7.391, 1.967, -16.44], [-2.898, 4.79, -16.366], [-8.869, 4.791, -16.362], [-1.441, 1.992, -16.307], [-10.325, 1.992, -16.305], [-11.779, 4.785, -16.273], [-5.884, 1.02, -15.364], [-4.406, 3.853, -15.335], [-7.361, 3.853, -15.332], [-2.944, 1.054, -15.198], [-8.822, 1.054, -15.194], [-1.472, 3.854, -15.142], [-10.294, 3.854, -15.14], [-11.779, 1.056, -15.107], [-5.883, 2.901, -14.308], [-3.008, 2.927, -14.109], [-8.759, 2.928, -14.106], [-4.473, 5.66, -14.114], [-7.291, 5.66, -14.109], [-11.78, 2.919, -13.99], [-10.263, 5.718, -13.957], [-1.504, 5.718, -13.958], [-5.873, 4.338, -12.273], [-5.899, 1.781, -12.068], [-8.576, 4.584, -12.048], [-3.195, 4.586, -12.048], [-11.781, 4.595, -11.955], [-10.086, 2.335, -11.87], [-1.694, 2.33, -11.871], [-5.889, 1.19, -9.835], [-3.792, 5.583, -9.831], [-7.987, 5.58, -9.833], [-9.871, 1.462, -9.711], [-1.906, 1.461, -9.71], [0.007, 5.645, -9.723], [-5.891, 2.692, -7.957], [-9.836, 2.766, -7.768], [-1.944, 2.766, -7.768], [-3.923, 4.132, -7.9], [-7.859, 4.132, -7.9], [0.006, 4.186, -7.81], [-7.832, 0.029, -5.912], [-9.809, 1.372, -5.871], [-3.955, 0.028, -5.913], [-5.893, 1.402, -5.935], [0.002, 0.069, -5.859], [-1.978, 1.372, -5.871], [-7.861, 4.171, -3.931], [-9.826, 2.732, -3.931], [-3.93, 4.171, -3.931], [-5.896, 2.732, -3.931], [0.0, 4.171, -3.931], [-1.965, 2.732, -3.931], [-7.861, 0.049, -1.965], [-9.826, 1.39, -1.965], [-3.93, 0.049, -1.965], [-5.896, 1.39, -1.965], [0.0, 0.049, -1.965], [-1.965, 1.39, -1.965], [-7.861, 4.171, 0.0], [-9.826, 2.732, 0.0], [-3.93, 4.171, 0.0], [-5.896, 2.732, 0.0], [0.0, 4.171, 0.0], [-1.965, 2.732, 0.0], [-7.861, 0.049, 1.965], [-9.826, 1.39, 1.965], [-3.93, 0.049, 1.965], [-5.896, 1.39, 1.965], [0.0, 0.049, 1.965], [-1.965, 1.39, 1.965], [-7.861, 4.171, 3.931], [-9.826, 2.732, 3.931], [-3.93, 4.171, 3.931], [-5.896, 2.732, 3.931], [0.0, 4.171, 3.931], [-1.965, 2.732, 3.931], [-7.856, 0.014, 5.914], [-9.802, 1.382, 5.904], [-3.964, 0.036, 5.89], [-5.905, 1.392, 5.903], [0.021, 0.092, 5.839], [-1.986, 1.366, 5.907], [-11.741, 4.128, 7.722], [-7.866, 4.101, 7.892], [-3.949, 4.238, 7.902], [-2.002, 2.813, 7.772], [-5.867, 2.731, 7.872], [-9.806, 2.652, 7.913], [-0.374, 5.225, 9.8], [-7.854, 5.514, 9.845], [-5.899, 1.309, 9.774], [-3.866, 5.605, 9.992], [-9.878, 1.27, 9.891], [-1.665, 2.475, 10.113], [-11.759, 1.484, 11.635], [-2.064, 4.276, 11.698], [-6.076, 2.083, 11.953], [-9.087, 2.008, 12.026], [-7.851, 4.454, 12.084], [-2.713, 1.49, 12.084], [-4.615, 4.382, 12.14], [-11.303, 4.084, 12.28], [-6.139, 5.451, 14.031], [-4.558, 2.67, 14.086], [-9.17, 5.452, 14.094], [-7.616, 2.686, 14.104], [-3.168, 5.437, 14.17], [-1.623, 2.703, 14.199], [-0.286, 5.471, 14.268], [-10.584, 2.612, 14.267], [-6.116, 3.603, 15.215], [-7.622, 0.808, 15.218], [-4.666, 0.811, 15.247], [-9.083, 3.606, 15.287], [-3.161, 3.597, 15.318], [-1.729, 0.837, 15.376], [-10.568, 0.796, 15.378], [-0.227, 3.606, 15.432], [-6.139, 1.75, 16.37], [-7.592, 4.542, 16.38], [-4.676, 4.526, 16.405], [-9.051, 1.738, 16.443], [-3.215, 1.756, 16.454], [-10.527, 4.531, 16.498], [-1.729, 4.535, 16.51], [-0.244, 1.748, 16.532], [-6.14, 5.488, 18.69], [-4.688, 2.705, 18.705], [-9.048, 5.487, 18.72], [-7.594, 2.711, 18.699], [-0.235, 5.482, 18.753], [-10.529, 2.7, 18.743], [-3.221, 5.489, 18.727], [-1.743, 2.705, 18.746], [-6.14, 1.748, 20.991], [-4.669, 4.53, 20.993], [-9.081, 1.75, 20.995], [-7.609, 4.529, 20.994], [-0.242, 1.752, 20.994], [-10.555, 4.532, 20.996], [-3.197, 1.751, 20.996], [-1.721, 4.533, 20.995], [-7.61, 0.815, 22.136], [-6.139, 3.595, 22.134], [-10.558, 0.819, 22.136], [-9.083, 3.598, 22.137], [-1.719, 0.82, 22.136], [-0.243, 3.6, 22.136], [-4.668, 0.816, 22.135], [-3.194, 3.599, 22.136], [-6.139, 5.441, 23.278], [-4.666, 2.662, 23.278], [-9.085, 5.444, 23.279], [-7.611, 2.661, 23.279], [-0.243, 5.447, 23.278], [-10.559, 2.665, 23.278], [-3.193, 5.444, 23.278], [-1.718, 2.666, 23.278], [-6.14, 1.711, 25.553], [-4.666, 4.493, 25.553], [-9.087, 1.714, 25.554], [-7.613, 4.493, 25.553], [-0.244, 1.716, 25.554], [-10.562, 4.496, 25.554], [-3.192, 1.714, 25.553], [-1.718, 4.496, 25.554], [-6.138, 5.438, 27.827], [-4.666, 2.658, 27.827], [-9.084, 5.441, 27.827], [-7.61, 2.658, 27.827], [-0.242, 5.443, 27.829], [-10.559, 2.662, 27.828], [-3.192, 5.441, 27.827], [-1.717, 2.662, 27.828], [-7.608, 0.81, 28.966], [-6.138, 3.59, 28.968], [-10.557, 0.814, 28.967], [-9.082, 3.593, 28.965], [-1.718, 0.814, 28.967], [-0.242, 3.594, 28.967], [-4.667, 0.81, 28.966], [-3.194, 3.593, 28.965], [-6.138, 1.743, 30.113], [-4.668, 4.524, 30.112], [-9.078, 1.744, 30.107], [-7.607, 4.524, 30.112], [-0.242, 1.745, 30.114], [-10.554, 4.526, 30.109], [-3.198, 1.744, 30.107], [-1.722, 4.526, 30.109], [-6.141, 5.486, 32.42], [-4.693, 2.706, 32.41], [-9.05, 5.485, 32.383], [-7.59, 2.706, 32.409], [-0.246, 5.461, 32.343], [-10.524, 2.697, 32.356], [-3.232, 5.486, 32.384], [-1.76, 2.698, 32.357]]}, "structure_relaxed_in_r2scan": {"lattice_angstrom": [[0.0, 5.561, 0.0], [-11.791, 0.0, 0.0], [5.683, 2.54, 51.001]], "species": ["Ti", "Ti", "Ti", "Ti", "Ti", "Ti", "Ti", "Ti", "C", "C", "C", "C", "C", "C", "C", "C", "Ti", "Ti", "Ti", "Ti", "Ti", "Ti", "Ti", "Ti", "P", "Ga", "As", "As", "As", "Ga", "Ga", "P", "Ga", "Ga", "P", "P", "Ga", "Ga", "Ga", "Ga", "As", "As", "As", "Ga", "P", "Ga", "P", "Ga", "P", "As", "Ga", "As", "Ga", "As", "Ga", "Ga", "P", "Ga", "P", "Ga", "P", "As", "Ga", "As", "Ga", "As", "Ga", "Ga", "P", "Ga", "P", "Ga", "P", "As", "Ga", "As", "Ga", "As", "Ga", "Ga", "P", "Ga", "P", "Ga", "P", "As", "As", "As", "Ga", "Ga", "Ga", "Ga", "Ga", "P", "Ga", "P", "P", "Ti", "Ti", "Ga", "Ga", "As", "Ga", "As", "As", "Ti", "Ti", "Ti", "Ti", "Ti", "Ti", "Ti", "Ti", "C", "C", "C", "C", "C", "C", "C", "C", "Ti", "Ti", "Ti", "Ti", "Ti", "Ti", "Ti", "Ti", "Al", "Al", "Al", "Al", "Al", "Al", "Al", "Al", "Ti", "Ti", "Ti", "Ti", "Ti", "Ti", "Ti", "Ti", "C", "C", "C", "C", "C", "C", "C", "C", "Ti", "Ti", "Ti", "Ti", "Ti", "Ti", "Ti", "Ti", "Al", "Al", "Al", "Al", "Al", "Al", "Al", "Al", "Ti", "Ti", "Ti", "Ti", "Ti", "Ti", "Ti", "Ti", "C", "C", "C", "C", "C", "C", "C", "C", "Ti", "Ti", "Ti", "Ti", "Ti", "Ti", "Ti", "Ti", "Al", "Al", "Al", "Al", "Al", "Al", "Al", "Al"], "cartesian_positions_angstrom": [[-5.892, 4.792, -16.467], [-4.386, 1.986, -16.421], [-7.398, 1.986, -16.421], [-2.898, 4.806, -16.348], [-8.886, 4.806, -16.35], [-1.451, 2.022, -16.287], [-10.334, 2.022, -16.288], [-11.788, 4.804, -16.258], [-5.892, 1.056, -15.338], [-4.416, 3.88, -15.308], [-7.368, 3.881, -15.31], [-2.95, 1.073, -15.184], [-8.834, 1.073, -15.186], [-1.482, 3.869, -15.115], [-10.302, 3.869, -15.116], [-11.787, 1.076, -15.098], [-5.893, 2.949, -14.265], [-3.035, 2.927, -14.101], [-8.751, 2.928, -14.104], [-4.472, 5.702, -14.108], [-7.313, 5.703, -14.11], [-11.787, 2.919, -13.991], [-10.282, 5.724, -13.963], [-1.501, 5.724, -13.962], [-5.898, 4.443, -12.268], [-5.88, 1.737, -12.096], [-8.608, 4.651, -12.061], [-3.171, 4.652, -12.061], [-11.784, 4.588, -11.972], [-10.03, 2.369, -11.856], [-1.753, 2.371, -11.855], [-5.892, 1.222, -9.83], [-3.818, 5.592, -9.843], [-7.967, 5.595, -9.843], [-9.872, 1.456, -9.708], [-1.913, 1.455, -9.708], [0.003, 5.641, -9.744], [-5.893, 2.697, -7.945], [-9.84, 2.765, -7.767], [-1.946, 2.764, -7.767], [-3.924, 4.14, -7.895], [-7.862, 4.141, -7.895], [0.002, 4.188, -7.811], [-7.837, 0.035, -5.915], [-9.814, 1.375, -5.867], [-3.951, 0.035, -5.915], [-5.894, 1.402, -5.926], [0.002, 0.07, -5.866], [-1.975, 1.374, -5.867], [-7.861, 4.171, -3.931], [-9.826, 2.732, -3.931], [-3.93, 4.171, -3.931], [-5.896, 2.732, -3.931], [0.0, 4.171, -3.931], [-1.965, 2.732, -3.931], [-7.861, 0.049, -1.965], [-9.826, 1.39, -1.965], [-3.93, 0.049, -1.965], [-5.896, 1.39, -1.965], [0.0, 0.049, -1.965], [-1.965, 1.39, -1.965], [-7.861, 4.171, 0.0], [-9.826, 2.732, 0.0], [-3.93, 4.171, 0.0], [-5.896, 2.732, 0.0], [0.0, 4.171, 0.0], [-1.965, 2.732, 0.0], [-7.861, 0.049, 1.965], [-9.826, 1.39, 1.965], [-3.93, 0.049, 1.965], [-5.896, 1.39, 1.965], [0.0, 0.049, 1.965], [-1.965, 1.39, 1.965], [-7.861, 4.171, 3.931], [-9.826, 2.732, 3.931], [-3.93, 4.171, 3.931], [-5.896, 2.732, 3.931], [0.0, 4.171, 3.931], [-1.965, 2.732, 3.931], [-7.899, 0.015, 5.93], [-9.836, 1.407, 5.926], [-3.987, 0.05, 5.878], [-5.941, 1.378, 5.888], [0.007, 0.082, 5.855], [-1.998, 1.36, 5.882], [-11.799, 4.174, 7.764], [-7.894, 4.096, 7.905], [-4.004, 4.191, 7.824], [-2.027, 2.802, 7.746], [-5.91, 2.689, 7.867], [-9.861, 2.67, 7.976], [-0.644, 5.319, 9.796], [-7.847, 5.519, 9.867], [-5.848, 1.276, 9.778], [-3.799, 5.539, 9.903], [-9.89, 1.263, 9.935], [-1.788, 2.366, 10.091], [-11.801, 1.53, 11.696], [-2.102, 4.238, 11.678], [-6.014, 2.086, 11.972], [-9.014, 1.893, 12.075], [-7.91, 4.519, 12.146], [-2.75, 1.5, 12.116], [-4.604, 4.46, 12.182], [-11.491, 3.994, 12.371], [-6.086, 5.49, 14.087], [-4.523, 2.736, 14.122], [-9.069, 5.516, 14.168], [-7.574, 2.74, 14.14], [-3.122, 5.498, 14.175], [-1.557, 2.737, 14.22], [-0.2, 5.536, 14.292], [-10.529, 2.653, 14.295], [-6.064, 3.653, 15.251], [-7.562, 0.868, 15.266], [-4.608, 0.857, 15.275], [-9.022, 3.654, 15.333], [-3.109, 3.651, 15.341], [-1.671, 0.876, 15.402], [-10.512, 0.851, 15.419], [-0.168, 3.649, 15.467], [-6.081, 1.801, 16.405], [-7.529, 4.588, 16.435], [-4.623, 4.577, 16.441], [-8.991, 1.798, 16.484], [-3.156, 1.8, 16.472], [-10.466, 4.564, 16.536], [-1.676, 4.581, 16.526], [-0.198, 1.788, 16.567], [-6.09, 5.592, 18.716], [-4.629, 2.794, 18.723], [-8.996, 5.58, 18.746], [-7.543, 2.808, 18.724], [-0.194, 5.562, 18.777], [-10.493, 2.771, 18.77], [-3.157, 5.583, 18.744], [-1.688, 2.784, 18.766], [-6.092, 1.785, 21.009], [-4.619, 4.565, 21.007], [-9.038, 1.786, 21.014], [-7.564, 4.566, 21.01], [-0.197, 1.785, 21.015], [-10.511, 4.567, 21.014], [-3.147, 1.786, 21.014], [-1.673, 4.567, 21.016], [-7.565, 0.854, 22.153], [-6.093, 3.634, 22.15], [-10.514, 0.857, 22.156], [-9.038, 3.636, 22.154], [-1.673, 0.856, 22.156], [-0.197, 3.638, 22.155], [-4.621, 0.854, 22.151], [-3.148, 3.636, 22.154], [-6.094, 5.484, 23.294], [-4.621, 2.705, 23.295], [-9.04, 5.487, 23.297], [-7.566, 2.705, 23.295], [-0.198, 5.488, 23.298], [-10.515, 2.708, 23.298], [-3.148, 5.487, 23.296], [-1.673, 2.708, 23.298], [-6.1, 1.695, 25.564], [-4.626, 4.476, 25.564], [-9.045, 1.7, 25.564], [-7.572, 4.477, 25.564], [-0.204, 1.7, 25.564], [-10.522, 4.481, 25.564], [-3.153, 1.7, 25.564], [-1.676, 4.482, 25.564], [-6.103, 5.476, 27.835], [-4.631, 2.697, 27.834], [-9.048, 5.478, 27.832], [-7.574, 2.697, 27.834], [-0.207, 5.48, 27.831], [-10.524, 2.699, 27.832], [-3.157, 5.479, 27.832], [-1.682, 2.699, 27.832], [-7.574, 0.845, 28.976], [-6.103, 3.626, 28.98], [-10.523, 0.848, 28.972], [-9.048, 3.627, 28.974], [-1.683, 0.848, 28.972], [-0.208, 3.628, 28.974], [-4.632, 0.845, 28.976], [-3.159, 3.627, 28.974], [-6.104, 1.776, 30.12], [-4.632, 4.557, 30.12], [-9.047, 1.776, 30.113], [-7.576, 4.558, 30.12], [-0.208, 1.774, 30.114], [-10.521, 4.556, 30.113], [-3.16, 1.776, 30.113], [-1.686, 4.556, 30.113], [-6.105, 5.578, 32.427], [-4.648, 2.787, 32.409], [-9.022, 5.565, 32.387], [-7.562, 2.787, 32.41], [-0.209, 5.528, 32.347], [-10.498, 2.756, 32.356], [-3.187, 5.565, 32.386], [-1.711, 2.756, 32.356]]}}], "notes_on_the_results": {"notes": ["a negative interface energy may mean that the two crystals gain by reacting, or may come from where a free chemical potential was put in its range. The barrier is that of the arrangements found, and another search could give a different one", "the search could add or remove atoms at the chemical potentials given, as if from a reservoir, and the interface energy includes what that gained; had the two crystals been their only source, with pure elements left over or the alloy's proportions shifted, the same cells would give 1.02 J/m², or less if those elements reacted in turn"]}, "run_times": ["structure search with the learned potential PET-MAD, 3 runs (201 to 229 atoms): 682 to 812 s each on 16 vCPUs (Intel Xeon).", "r²SCAN relaxation in our DFT code (229 atoms): 334 s on 60 vCPUs (AMD EPYC).", "r²SCAN single point in our DFT code (229 atoms): 278 s on 60 vCPUs (AMD EPYC).", "r²SCAN relaxation in our DFT code, 2 runs (201 to 216 atoms): 571 to 840 s each on 16 vCPUs (AMD EPYC, Intel Xeon).", "r²SCAN single point in our DFT code, 2 runs (201 to 216 atoms): 123 to 464 s each on 60 vCPUs (AMD EPYC, Intel Xeon)."]}